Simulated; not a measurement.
{"formula": "BiScTe3", "space_group": "R3m", "property": "point defect", "of": {"defect": "Sc on Bi's site"}, "method": {"name": "r²SCAN+rVV10 supercell at one k-point, searched from several starting structures in PBEsol, corrected for its size, and set against HSE06's band edges", "program": "VASP 6.6.1, with our DFT code for the band edges and the permittivity, and pydefect 0.10.1 for the correction", "known_error": "This sort of defect wasn't checked systematically, but donors' levels deeper than 0.1 eV were 0.4 eV from measured ones on average, and anion vacancies' 0.6 eV; formation energies were 0.5 eV off for Schottky and Frenkel pairs, nearly all in halides, and a like calculation of neutral oxygen vacancies was 0.8 eV off."}, "notes": ["Charges from +2 to −2 were calculated, in a supercell of 50 atoms whose images lie 11.2 Å apart. There, at one mean-value k-point, away from Γ, VASP relaxed 15 defect structures with PBEsol, and then, with r²SCAN+rVV10, the best at each charge that the defect held. A relaxation stops, often at its first step in the second functional, once it is predicted to gain under 4 meV more in the first or 8 meV in the second, and that gain is counted. One that runs out of steps may have up to 50 meV left. The size correction (after Kumagai and Oba) uses a static permittivity of 17 to 43 by axis.", "Where Sc has a partly filled d or f shell, its levels are less sure, since r²SCAN misplaces such a shell.", "An electron that might trap itself beside it wasn't sought. Only the nearest neighbours are listed, so longer bonds may be left out.", "The remaining notes are on the crystal's structure and ground state.", "Without spin–orbit coupling, the gap in r²SCAN+rVV10 of a compound of Pb, Bi or Po can be far wider than the real one, as it is in PbTe and Bi₂Te₃.", "With spin–orbit coupling a gap in r²SCAN+rVV10 is usually too narrow, so it needn't be nearer the real one than the gap without."], "structure": {"cell": {"a": 4.248, "c": 30.965}, "sites": [["Bi", "3a", 0, 0, 0], ["Sc", "3a", 0, 0, 0.2038], ["Te", "3a", 0, 0, 0.3895], ["Te", "3a", 0, 0, 0.5946], ["Te", "3a", 0, 0, 0.8221]], "relaxed_in": "r²SCAN+rVV10", "starting_structure": "a calculated one, made by putting other elements into a structure from the Materials Project or the Crystallography Open Database and relaxing it with the learned potential PET-OMat"}, "values": {"host_band_gap_eV": 1.29, "stable_charges": [0], "transition_levels": [], "formation_energy_with_fermi_level_at_valence_band_top_eV": {"0": 0.21}, "formation_energy_with_fermi_level_in_mid_gap_eV": 0.21, "growth_for_these_energies": {"favours_the_defect": "most", "chemical_potentials_from_elements_at_0_K_eV": {"Sc": -2.94, "Bi": 0.0}, "in_equilibrium_with": ["the phases into which the crystal would decompose, in its place", "solid Bi₂Te₃ from the Materials Project", "solid Sc₂Te₃ from the Materials Project"]}}, "ground_state": {"method": "r²SCAN+rVV10", "program": "our DFT code", "energy_above_hull_meV_per_atom": 23, "magnetic_order": "none"}, "notes_on_the_results": {"notes": ["Aligned by the mean electrostatic potential, HSE06's valence-band top lies 0.11 eV below r²SCAN+rVV10's, and its conduction-band bottom 0.17 eV above r²SCAN+rVV10's, whose gap is 1.01 eV with the supercell's settings. Spin–orbit coupling is left out, and may narrow that gap by up to about 1 eV. Unless it is said below, a deep level stays put while those edges move, so its depth changes by that edge's shift.", "The defect is neutral at every Fermi level, with no level in the gap.", "At a charge of 0, it has 6 Te at 2.97 to 3.00 Å, where Bi had 6 Te at 3.01 to 3.32 Å, and lies 0.4 Å off the site.", "These energies put the crystal 23 meV per atom above its competing phases of other formulas, which is within the functional's error, so it is taken as level with them, which narrows the chemical potentials' range or fixes them."]}, "run_times": {"this_property": ["Our DFT code, r²SCAN single point, 2 runs (5 atoms): 5 s (64 k-points) and 17 s (338 k-points) on 4 vCPUs (Intel Xeon).", "Our DFT code, r²SCAN single point with band energies, 5 runs (5 atoms): from 4 s (121 k-points, bands at 4 k-points) to 8 s (64 k-points, bands at 49 k-points) on 4 vCPUs, summing to 30 s.", "Our DFT code, HSE06 single point with band energies (5 atoms, 100 k-points, bands at 3 k-points): 93 s on 16 vCPUs (AMD EPYC).", "Our DFT code, r²SCAN DFPT Γ-point phonons, permittivity and Born charges with their ground state (5 atoms, 169 k-points, further k-points of its own for the field's response): 38 s on 16 vCPUs (AMD EPYC).", "pydefect, finite-size charge corrections, 12 runs: 2 to 3 s each on 4 vCPUs (AMD EPYC), summing to 32 s.", "Its runs, timed or not, include those on the perfect crystal, and any on an element, but not those behind its hull of competing phases."]}}